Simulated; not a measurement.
{"series": "Core levels after adsorption of compounds of Al on β-Si₃N₄(0001) with 6.0 OH and 6.0 NH per nm²", "what_changes": "the ligands", "about": "These values are gathered from the members' own records, and the series may have further members that aren't given here. A pair of members is compared in the methods that have both. The methods disagree on it if two put it in opposite orders, each by more than any stated margin, and it's otherwise too close to tell if one is within that margin. Signs are counted likewise. A percentage is null where the mean size is within the margin. Agreement between methods doesn't show that they're right.", "quantities": [{"quantity": "Al 2p3/2 binding energy from the clean face's vacuum level, in eV", "methods_and_checks": ["Plane-wave PAW DFT in VASP 6.6.1, as the difference of total energies with and without a core hole, corrected on a surface for the hole's periodic images. Each functional takes the same structure, which r²SCAN+rVV10 in our DFT code relaxed, mostly from a learned potential's proposal. Each element's binding energies are tied to one measured line, so the functionals' agreement on their size shows little, and it's their changes between members that test them. The runs have a frozen core, and on our test molecules r²SCAN's 2p shifts of Al, Si, P and S were on average 6 to 7% larger than all-electron PySCF's, by up to 0.6 eV, and some metals' were off by as large a share or more. A small shift whose initial- and final-state parts nearly cancel can be off by a larger one. A member with unlike atoms of an element gives the sort that its note names. Unless the quantity names an element, that atom can be of another element from one member to the next, as the one that binds comes first. Outside metals each face has its own zero, its vacuum level, so a change of binding energy between faces includes that of their potentials, and spectra wouldn't show it as it stands. Members can differ in their site and coverage, and their own records have the known errors."], "members": [{"member": "AlCl3", "note": "2p3/2 of Al in AlCl3, bonded to 3 Cl, and to O of the surface; its sort is unchecked against measurements", "r²SCAN": 80.36, "HSE06": 80.3, "PBEsol": 80.12}, {"member": "AlMe2Cl", "note": "2p3/2 of Al in AlMe2Cl, bonded to 2 C and Cl, and to O of the surface; its sort is unchecked against measurements", "r²SCAN": 78.04, "HSE06": 77.97, "PBEsol": 77.94}, {"member": "AlMe3", "note": "2p3/2 of Al in AlMe3, bonded to 3 C, and to O of the surface; its sort is unchecked against measurements", "r²SCAN": 77.89, "HSE06": 77.82, "PBEsol": 77.8}, {"member": "AlMe2(OiPr)", "note": "2p3/2 of Al in AlMe2(OiPr), bonded to O and 2 C, and to O of the surface; its sort is unchecked against measurements", "r²SCAN": 78.58, "HSE06": 78.53, "PBEsol": 78.48}, {"member": "AlEt3", "note": "2p3/2 of Al in AlEt3, bonded to 3 C, and to O of the surface; its sort is unchecked against measurements", "r²SCAN": 77.51, "HSE06": 77.44, "PBEsol": 77.43}], "agreement": {"margin": 0.1, "all methods": {"on_each_member's_sign": {"agree": 5, "disagree": 0}, "on_each_pair's_order": {"agree": 10, "disagree": 0}}, "HSE06 against r²SCAN": {"on_each_member's_sign": {"agree": 5, "disagree": 0}, "on_each_pair's_order": {"agree": 10, "disagree": 0}, "mean_difference": -0.064, "mean_absolute_difference_as_percent_of_the_mean_size": 0.1, "mean_absolute_difference_in_changes_between_members_as_percent_of_their_mean_size": 0.8}, "PBEsol against r²SCAN": {"on_each_member's_sign": {"agree": 5, "disagree": 0}, "on_each_pair's_order": {"agree": 10, "disagree": 0}, "mean_difference": -0.122, "mean_absolute_difference_as_percent_of_the_mean_size": 0.2, "mean_absolute_difference_in_changes_between_members_as_percent_of_their_mean_size": 5.2}}}, {"quantity": "shift of the named atom's line from the free molecule's, in eV", "methods_and_checks": ["Plane-wave PAW DFT in VASP 6.6.1, as the difference of total energies with and without a core hole, corrected on a surface for the hole's periodic images. Each functional takes the same structure, which r²SCAN+rVV10 in our DFT code relaxed, mostly from a learned potential's proposal. Each element's binding energies are tied to one measured line, so the functionals' agreement on their size shows little, and it's their changes between members that test them. The runs have a frozen core, and on our test molecules r²SCAN's 2p shifts of Al, Si, P and S were on average 6 to 7% larger than all-electron PySCF's, by up to 0.6 eV, and some metals' were off by as large a share or more. A small shift whose initial- and final-state parts nearly cancel can be off by a larger one. A member with unlike atoms of an element gives the sort that its note names. Unless the quantity names an element, that atom can be of another element from one member to the next, as the one that binds comes first. Outside metals each face has its own zero, its vacuum level, so a change of binding energy between faces includes that of their potentials, and spectra wouldn't show it as it stands. Members can differ in their site and coverage, and their own records have the known errors."], "members": [{"member": "AlCl3", "note": "2p3/2 of Al in AlCl3, bonded to 3 Cl, and to O of the surface; counted from free AlCl3's Al bonded to 3 Cl; its sort is unchecked against measurements", "r²SCAN": -2.28, "HSE06": -2.34, "PBEsol": -2.28}, {"member": "AlMe2Cl", "note": "2p3/2 of Al in AlMe2Cl, bonded to 2 C and Cl, and to O of the surface; counted from free AlMe2Cl's Al bonded to 2 C and Cl; its sort is unchecked against measurements", "r²SCAN": -2.42, "HSE06": -2.47, "PBEsol": -2.43}, {"member": "AlMe3", "note": "2p3/2 of Al in AlMe3, bonded to 3 C, and to O of the surface; counted from free AlMe3's Al bonded to 3 C; its sort is unchecked against measurements", "r²SCAN": -1.45, "HSE06": -1.48, "PBEsol": -1.51}, {"member": "AlMe2(OiPr)", "note": "2p3/2 of Al in AlMe2(OiPr), bonded to O and 2 C, and to O of the surface; counted from free AlMe2(OiPr)'s Al bonded to O and 2 C; its sort is unchecked against measurements", "r²SCAN": -0.86, "HSE06": -0.9, "PBEsol": -0.9}, {"member": "AlEt3", "note": "2p3/2 of Al in AlEt3, bonded to 3 C, and to O of the surface; counted from free AlEt3's Al bonded to 3 C; its sort is unchecked against measurements", "r²SCAN": -1.4, "HSE06": -1.43, "PBEsol": -1.44}], "agreement": {"margin": 0.1, "all methods": {"on_each_member's_sign": {"agree": 5, "disagree": 0}, "on_each_pair's_order": {"agree": 9, "disagree": 0, "too_close_to_tell": 1}}, "HSE06 against r²SCAN": {"on_each_member's_sign": {"agree": 5, "disagree": 0}, "on_each_pair's_order": {"agree": 9, "disagree": 0, "too_close_to_tell": 1}, "mean_difference": -0.042, "mean_absolute_difference_as_percent_of_the_mean_size": 2.5, "mean_absolute_difference_in_changes_between_members_as_percent_of_their_mean_size": 2.0}, "PBEsol against r²SCAN": {"on_each_member's_sign": {"agree": 5, "disagree": 0}, "on_each_pair's_order": {"agree": 9, "disagree": 0, "too_close_to_tell": 1}, "mean_difference": -0.03, "mean_absolute_difference_as_percent_of_the_mean_size": 1.8, "mean_absolute_difference_in_changes_between_members_as_percent_of_their_mean_size": 3.7}}}, {"quantity": "Cl 2p3/2 binding energy from the clean face's vacuum level, in eV", "methods_and_checks": ["Plane-wave PAW DFT in VASP 6.6.1, as the difference of total energies with and without a core hole, corrected on a surface for the hole's periodic images. Each functional takes the same structure, which r²SCAN+rVV10 in our DFT code relaxed, mostly from a learned potential's proposal. Each element's binding energies are tied to one measured line, so the functionals' agreement on their size shows little, and it's their changes between members that test them. The runs have a frozen core, and on our test molecules r²SCAN's 2p shifts of Al, Si, P and S were on average 6 to 7% larger than all-electron PySCF's, by up to 0.6 eV, and some metals' were off by as large a share or more. A small shift whose initial- and final-state parts nearly cancel can be off by a larger one. A member with unlike atoms of an element gives the sort that its note names. Unless the quantity names an element, that atom can be of another element from one member to the next, as the one that binds comes first. Outside metals each face has its own zero, its vacuum level, so a change of binding energy between faces includes that of their potentials, and spectra wouldn't show it as it stands. Members can differ in their site and coverage, and their own records have the known errors."], "members": [{"member": "AlCl3", "note": "2p3/2 of Cl in AlCl3, bonded to Al; its sort is unchecked against measurements", "r²SCAN": 204.68, "HSE06": 204.65, "PBEsol": 204.7}, {"member": "AlMe2Cl", "note": "2p3/2 of Cl in AlMe2Cl, bonded to Al; its sort is unchecked against measurements", "r²SCAN": 203.82, "HSE06": 203.77, "PBEsol": 203.86}], "agreement": {"margin": 0.1, "all methods": {"on_each_member's_sign": {"agree": 2, "disagree": 0}, "on_each_pair's_order": {"agree": 1, "disagree": 0}}, "HSE06 against r²SCAN": {"on_each_member's_sign": {"agree": 2, "disagree": 0}, "on_each_pair's_order": {"agree": 1, "disagree": 0}, "mean_difference": -0.04, "mean_absolute_difference_as_percent_of_the_mean_size": 0.0, "mean_absolute_difference_in_changes_between_members_as_percent_of_their_mean_size": 2.3}, "PBEsol against r²SCAN": {"on_each_member's_sign": {"agree": 2, "disagree": 0}, "on_each_pair's_order": {"agree": 1, "disagree": 0}, "mean_difference": 0.03, "mean_absolute_difference_as_percent_of_the_mean_size": 0.0, "mean_absolute_difference_in_changes_between_members_as_percent_of_their_mean_size": 2.3}}}, {"quantity": "shift from the substrate's own line, of a surface atom that the species has changed, in eV", "methods_and_checks": ["Plane-wave PAW DFT in VASP 6.6.1, as the difference of total energies with and without a core hole, corrected on a surface for the hole's periodic images. Each functional takes the same structure, which r²SCAN+rVV10 in our DFT code relaxed, mostly from a learned potential's proposal. Each element's binding energies are tied to one measured line, so the functionals' agreement on their size shows little, and it's their changes between members that test them. The runs have a frozen core, and on our test molecules r²SCAN's 2p shifts of Al, Si, P and S were on average 6 to 7% larger than all-electron PySCF's, by up to 0.6 eV, and some metals' were off by as large a share or more. A small shift whose initial- and final-state parts nearly cancel can be off by a larger one. A member with unlike atoms of an element gives the sort that its note names. Unless the quantity names an element, that atom can be of another element from one member to the next, as the one that binds comes first. Outside metals each face has its own zero, its vacuum level, so a change of binding energy between faces includes that of their potentials, and spectra wouldn't show it as it stands. Members can differ in their site and coverage, and their own records have the known errors."], "members": [{"member": "AlCl3", "note": "1s of surface N bonded to 2 H and 2 Si; its sort is unchecked against measurements", "r²SCAN": 2.78, "HSE06": 2.8, "PBEsol": 2.59}, {"member": "AlMe2Cl", "note": "1s of surface N bonded to 2 H and 2 Si; its sort is unchecked against measurements", "r²SCAN": 2.51, "HSE06": 2.52, "PBEsol": 2.34}], "agreement": {"margin": 0.1, "all methods": {"on_each_member's_sign": {"agree": 2, "disagree": 0}, "on_each_pair's_order": {"agree": 1, "disagree": 0}}, "HSE06 against r²SCAN": {"on_each_member's_sign": {"agree": 2, "disagree": 0}, "on_each_pair's_order": {"agree": 1, "disagree": 0}, "mean_difference": 0.015, "mean_absolute_difference_as_percent_of_the_mean_size": 0.6, "mean_absolute_difference_in_changes_between_members_as_percent_of_their_mean_size": 3.7}, "PBEsol against r²SCAN": {"on_each_member's_sign": {"agree": 2, "disagree": 0}, "on_each_pair's_order": {"agree": 1, "disagree": 0}, "mean_difference": -0.18, "mean_absolute_difference_as_percent_of_the_mean_size": 6.8, "mean_absolute_difference_in_changes_between_members_as_percent_of_their_mean_size": 7.4}}}, {"quantity": "C 1s binding energy from the clean face's vacuum level, in eV", "methods_and_checks": ["Plane-wave PAW DFT in VASP 6.6.1, as the difference of total energies with and without a core hole, corrected on a surface for the hole's periodic images. Each functional takes the same structure, which r²SCAN+rVV10 in our DFT code relaxed, mostly from a learned potential's proposal. Each element's binding energies are tied to one measured line, so the functionals' agreement on their size shows little, and it's their changes between members that test them. The runs have a frozen core, and on our test molecules r²SCAN's 2p shifts of Al, Si, P and S were on average 6 to 7% larger than all-electron PySCF's, by up to 0.6 eV, and some metals' were off by as large a share or more. A small shift whose initial- and final-state parts nearly cancel can be off by a larger one. A member with unlike atoms of an element gives the sort that its note names. Unless the quantity names an element, that atom can be of another element from one member to the next, as the one that binds comes first. Outside metals each face has its own zero, its vacuum level, so a change of binding energy between faces includes that of their potentials, and spectra wouldn't show it as it stands. Members can differ in their site and coverage, and their own records have the known errors."], "members": [{"member": "AlMe2Cl", "note": "1s of C in AlMe2Cl, bonded to 3 H and Al; its sort is unchecked against measurements", "r²SCAN": 287.93, "HSE06": 287.95, "PBEsol": 288.04}, {"member": "AlMe3", "note": "1s of C in AlMe3, bonded to 3 H and Al; its sort is unchecked against measurements", "r²SCAN": 288.48, "HSE06": 288.5, "PBEsol": 288.55}, {"member": "AlMe2(OiPr)", "note": "1s of C in AlMe2(OiPr), bonded to 3 H and Al; its sort is unchecked against measurements", "r²SCAN": 288.43, "HSE06": 288.47, "PBEsol": 288.52}, {"member": "AlEt3", "note": "1s of C in AlEt3, bonded to 2 H, C and Al; the mean of 2 at 288.18 and 1 at 288.63 in r²SCAN; its sort is unchecked against measurements", "r²SCAN": 288.33, "HSE06": 288.36, "PBEsol": 288.44}], "agreement": {"margin": 0.1, "all methods": {"on_each_member's_sign": {"agree": 4, "disagree": 0}, "on_each_pair's_order": {"agree": 4, "disagree": 0, "too_close_to_tell": 2}}, "HSE06 against r²SCAN": {"on_each_member's_sign": {"agree": 4, "disagree": 0}, "on_each_pair's_order": {"agree": 4, "disagree": 0, "too_close_to_tell": 2}, "mean_difference": 0.0275, "mean_absolute_difference_as_percent_of_the_mean_size": 0.0, "mean_absolute_difference_in_changes_between_members_as_percent_of_their_mean_size": 4.0}, "PBEsol against r²SCAN": {"on_each_member's_sign": {"agree": 4, "disagree": 0}, "on_each_pair's_order": {"agree": 4, "disagree": 0, "too_close_to_tell": 2}, "mean_difference": 0.095, "mean_absolute_difference_as_percent_of_the_mean_size": 0.0, "mean_absolute_difference_in_changes_between_members_as_percent_of_their_mean_size": 8.0}}}]}